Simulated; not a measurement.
{"formula": "Ca3N2", "space_group": "Pbcn", "property": "relaxed structure and formation energy", "method": {"name": "r²SCAN", "program": "dft", "known_error": "On compounds other than oxides and halides in our tests, it missed measured formation enthalpies by 0.06 eV per atom and volumes by 1.6% on average. Its competing phases and elements may have used any of our builds. Put on one zero, their energies agreed within 0.13 meV per atom in nine of ten, but about one magnetic run in fifty ended in another state."}, "notes": ["A learned potential took the relaxation's first steps, and DFT finished it. No distortion of lower symmetry was looked for, except any that an order of spins or orbitals brings, so the crystal may be unstable against one.", "The hull is built from a list of measured and predicted phases of these elements, in the same method. Most of those were relaxed by a learned potential and then loosely by DFT, which in a few left the potential's cell as it was.", "A label such as Ca1 counts that element's sites, in the structure's order.", "The formation energy is relative to fcc Ca and N₂ molecules.", "The relaxed crystal is itself among the listed phases, one from the Materials Project.", "The gap in r²SCAN is typically 20 to 30% too narrow, by our tests."], "values": {"formation_energy_eV_per_atom": -0.921, "energy_above_hull_meV_per_atom": 32, "cohesive_energy_eV_per_atom": 4.09, "band_gap_eV": 1.8, "gap_is_direct": false, "least_direct_gap_eV": 1.86, "density_g_per_cm3": 2.83, "volume_Å3_per_atom": 17.38, "magnetic_order": "none", "dimensions_of_bonding": 3, "is_polar": false, "nearest_neighbours_Å": {"Ca–N": 2.39}, "neighbours": {"Ca1": "4 N (2 at 2.39 and 2 at 2.48 Å) [CaN₄, with angles of 87, 98, 117 and 129°]", "Ca2": "4 N at 2.41 to 2.57 Å [CaN₄, with angles of 85 to 130°]", "N": "6 Ca at 2.39 to 2.57 Å"}, "shortest_distances_of_other_pairs_Å": {"Ca–Ca": 3.16}, "lowest_mixture_of_other_formulas": [{"formula": "Ca8N5", "space_group": "F-43m", "share_of_atoms": 0.867, "formation_energy_eV_per_atom": -0.895, "structure_is_from": "Alexandria"}, {"formula": "CaN", "space_group": "C2/m", "share_of_atoms": 0.133, "formation_energy_eV_per_atom": -0.856, "structure_is_by_analogy": true}], "energy_above_that_mixture_meV_per_atom": -31}, "measured": ["Measured on Ca3N2 (α, anti-bixbyite, Ia-3): band gap 1.55 eV.", "Measured on Ca3N2 (cubic, Ia-3): density 2.63 g/cm³ (X-ray).", "Measured on Ca3N2 (γ, orthorhombic): density 2.73 g/cm³ (theoretical (X-ray) density).", "Measured on Ca3N2 (α, Ia-3): density 2.67 g/cm³ (X-ray).", "Measured on Ca3N2 (pseudo-hexagonal): formation enthalpy -105 kcal/mol (298 K).", "Measured on Ca3N2 (hexagonal): formation enthalpy -432 kJ/mol, or -0.895 eV/atom.", "Measured on Ca3N2 (Ia-3): formation enthalpy -439.3 kJ/mol (single crystal, 298 K)."], "structure": {"cell": {"a": 8.899, "b": 6.178, "c": 6.322}, "sites": [["Ca", "4c", 0, 0.0442, 0.25], ["Ca", "8d", 0.1526, 0.3934, 0.6052], ["N", "8d", 0.1121, 0.2473, 0.9687]], "relaxed_in": "r²SCAN", "before_relaxation": {"source": "a calculated one from the Alexandria database", "space_group": "Pbcn", "cell": {"a": 8.982, "b": 6.213, "c": 6.361}, "sites": [["Ca", "4c", 0, 0.0449, 0.25], ["Ca", "8d", 0.1529, 0.3936, 0.6049], ["N", "8d", 0.112, 0.2472, 0.9687]]}}, "notes_on_the_results": {"notes": ["Through its 4 N, Ca1 shares edges with 4 Ca, and corners with 12 Ca (Ca–N–Ca 85 to 159°). Through its 4 N, Ca2 shares edges with 3 Ca, and corners with 14 Ca (Ca–N–Ca 85 to 170°).", "The crystal lies 32 meV per atom above another structure of this formula, one from the Materials Project in space group Ia-3. That structure has a formation energy of −0.953 eV per atom and 18.5 Å³ per atom, and is listed with 40 atoms in its primitive cell. On its own mesh of k-points, that structure's gap is 1.6 eV in r²SCAN. The Materials Project or the COD lists a sample in that space group.", "No moments survive from a start with parallel spins.", "The band gap is indirect, from a point near k = (0, 0.33, 0) to Γ. The least direct gap lies at Γ. Here k is in the reciprocal axes of the conventional cell."]}, "run_times": {"relaxation_and_ground_state": ["The learned potential PET-MAD, first guess at the structure, which DFT may not use (20 atoms): 17 s on 4 vCPUs (AMD EPYC).", "r²SCAN single point, 2 runs (20 atoms): 22 s (36 k-points, spin-polarised) and 22 s (120 k-points) on 4 vCPUs (AMD EPYC).", "r²SCAN relaxation (20 atoms, 36 k-points, 4 steps): 10 s on 16 vCPUs (AMD EPYC).", "r²SCAN single point with band energies (20 atoms, 36 k-points, bands at 66 k-points): 9 s on 16 vCPUs (AMD EPYC).", "r²SCAN single point with band energies (20 atoms, 36 k-points, bands at 11 k-points): 12 s on 4 vCPUs (AMD EPYC).", "Together these used 9.9 vCPU-minutes."]}}